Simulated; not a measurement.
{"formula": "Zr2NiSn", "space_group": "P2_1/m", "property": "Mössbauer parameters", "of": {"nucleus": "119Sn"}, "method": {"name": "r²SCAN", "program": "dft", "known_error": "In our tests its isomer shifts missed 27 measured ones by 0.12 mm/s on average, and its splittings were typically a quarter off, and too large for tin(II)."}, "notes": ["The parameters are for atoms at rest. Velocities are for the γ ray of 23.87 keV. The splitting has the sign of eQVzz, for the excited level's tabulated quadrupole moment Q of −132 mb (Stone, IAEA, INDC(NDS)-0833, 2021).", "The isomer shift is against CaSnO₃ or SnO₂, from the density at the nucleus by a straight line that is fitted to the measured shifts of 27 sites. How well it ranks similar crystals hasn't been tested.", "Spin–orbit coupling is left out, which can move the gradients at and beside Sn. In our tests it moved some heavy elements' by next to nothing, and Bi's in Bi₂Se₃ by over half."], "structure": {"cell": {"a": 5.69, "b": 3.772, "c": 8.101, "beta": 112.73}, "sites": [["Zr", "2e", 0.198, 0.25, 0.4468], ["Zr", "2e", 0.2278, 0.25, 0.9031], ["Ni", "2e", 0.6778, 0.25, 0.3016], ["Sn", "2e", 0.6689, 0.25, 0.7919]], "relaxed_in": "r²SCAN", "starting_structure": "a guess, made by putting other elements into a known structure and scaling its cell"}, "values": {"sites": {"Sn": {"isomer_shift_mm_per_s": 1.72, "quadrupole_splitting_mm_per_s": -0.68, "Vzz_1e21_V_per_m2": 7.89, "asymmetry": 0.5, "Vzz_axis": "along b"}}}, "ground_state": {"method": "r²SCAN", "program": "dft", "energy_above_hull_meV_per_atom": 141, "magnetic_order": "none"}, "notes_on_the_results": {"notes": ["By Löwdin's projections, Sn's valence shell holds 1.39 s and 3.32 p electrons, of which the p orbital along the axis of Vzz holds 1.04 electrons, and the two across it 1.14 each on average. These counts move charge from anions to cations, so they compare only between sites with like neighbours, and to about 0.03 electron. In our tests an imbalance of under 0.2 electron followed the gradient poorly. In a few test crystals an s electron was worth about +3.6 mm/s of shift, and a p electron −0.4."]}, "run_times": {"this_property": ["r²SCAN single point with electric field gradients, 2 runs (8 atoms): 19 s (1,152 k-points) and 33 s (2,496 k-points) on 16 vCPUs (AMD EPYC).", "r²SCAN single point (8 atoms, 560 k-points): 15 s on 16 vCPUs (AMD EPYC).", "Together these used 18 vCPU-minutes."]}}